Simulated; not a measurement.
{"formula": "Ca2CuP", "space_group": "P2_1/m", "property": "effective masses", "method": {"name": "r²SCAN without spin–orbit coupling or phonons, as the bare bands' conductivity masses, averaged over each edge's carriers at 300 K", "program": "The DFT code and BoltzTraP2 26.3.1", "known_error": "Our tests don't cover masses that fail their checks, or that are from a gap under 0.1 eV."}, "notes": ["Carrier masses, by BoltzTraP2 on the DFT code's bands in r²SCAN without spin–orbit coupling, whose gap is 0.07 eV. They are averaged over the carriers in all of a band edge's valleys at 300 K, with one relaxation time. Below, k is in the reciprocal axes of the conventional cell. The figures in these notes are only a guide, and aren't given as values."], "caution": "Some of these results are doubtful; see the notes after them.", "values": {"electron_mass_mₑ": null, "hole_mass_mₑ": null}, "structure": {"cell": {"a": 5.857, "b": 4.078, "c": 7.903, "beta": 109.89}, "sites": [["Ca", "2e", 0.2106, 0.25, 0.4188], ["Ca", "2e", 0.2224, 0.25, 0.9382], ["Cu", "2e", 0.6178, 0.25, 0.7753], ["P", "2e", 0.6465, 0.25, 0.2892]], "relaxed_in": "r²SCAN", "starting_structure": "a calculated one from the Alexandria database"}, "ground_state": {"method": "r²SCAN", "program": "dft", "energy_above_hull_meV_per_atom": 106, "magnetic_order": "none"}, "notes_on_the_results": {"notes": ["Electrons, whose edge lies at a point near k = (0.14, 0, 0.38): 0.17 mₑ at 2° from the normal to the ab plane, 0.50 at 2° from a and 0.93 along b, with a harmonic mean of 0.34. Their density-of-states mass, with all bands and valleys, is 0.64 mₑ. At the edge's own wavevector, the next band lies 0.73 eV higher. Among the states within 0.1 eV of the edge, that vertical distance falls to about 0.35 eV.", "Holes, whose edge lies at a point near k = (0.56, 0, −0.25): 0.42 mₑ at 3° from a, 0.81 at 3° from the normal to the ab plane and 2.43 along b, with a harmonic mean of 0.75. Their density-of-states mass, with all bands and valleys, is 1.75 mₑ. At the edge's own wavevector, the next band lies 0.84 eV lower. Among the states within 0.1 eV of the edge, that vertical distance falls to about 0.63 eV.", "With a gap under 0.1 eV the masses are unsure, since a slight error in the levels could close it, or change a light mass greatly.", "The remaining notes are on the crystal's structure and ground state.", "In r²SCAN, a gap as narrow as this crystal's is often half the real one, or less."]}, "run_times": {"this_property": ["r²SCAN single point with band energies, 2 runs (8 atoms, 120 k-points): 10 s (bands at 2 k-points) and 15 s (bands at 93 k-points) on 4 vCPUs (Intel Xeon).", "r²SCAN single point with band energies, 4 runs (8 atoms, 120 k-points): from 8 s to 16 s (both of those: bands at 320 k-points) on 16 vCPUs (Intel Xeon), summing to 50 s.", "BoltzTraP2, band interpolation and Boltzmann transport (8 atoms, 3 bands, 589 irreducible k-points): 6 s on 4 vCPUs (Intel Xeon).", "Together these used 15 vCPU-minutes."]}}